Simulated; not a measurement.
{"formula": "C18F16", "space_group": "P-1", "property": "band gap", "method": {"name": "HSE06, without phonons or spin–orbit coupling, but for the values that name the coupling", "program": "dft", "known_error": ""}, "notes": ["Coordinates of k are in the reciprocal axes of the conventional cell."], "structure": {"cell": {"a": 5.386, "b": 9.289, "c": 9.191, "alpha": 67.66, "beta": 73.32, "gamma": 75.63}, "sites": [["C", "2i", 0.063, 0.2477, 0.0166], ["C", "2i", 0.0793, 0.3563, 0.2121], ["C", "2i", 0.1402, 0.7078, 0.6841], ["C", "2i", 0.155, 0.8188, 0.8813], ["C", "2i", 0.1812, 0.3347, 0.0638], ["C", "2i", 0.1649, 0.8124, 0.3814], ["C", "2i", 0.2509, 0.6843, 0.5261], ["C", "2i", 0.2539, 0.7954, 0.7338], ["C", "2i", 0.4191, 0.5594, 0.5087], ["F", "2i", 0.0975, 0.1666, 0.6004], ["F", "2i", 0.1576, 0.2308, 0.8732], ["F", "2i", 0.1944, 0.4426, 0.2532], ["F", "2i", 0.2259, 0.9509, 0.3641], ["F", "2i", 0.2694, 0.9031, 0.9243], ["F", "2i", 0.2764, 0.7808, 0.2454], ["F", "2i", 0.3881, 0.3997, 0.9644], ["F", "2i", 0.4646, 0.8583, 0.6388]], "relaxed_in": "r²SCAN+rVV10", "starting_structure": "a measured one from the Crystallography Open Database"}, "values": {"band_gap_eV": 3.53, "gap_type": "direct", "valence_top_at": "zone-boundary point k = (0, 0.5, 0.5)", "conduction_bottom_at": "zone-boundary point k = (0, 0.5, 0.5)", "least_direct_gap_eV": 3.53, "band_gap_with_spin_orbit_eV": 3.53}, "ground_state": {"method": "r²SCAN+rVV10", "program": "dft", "energy_above_hull_meV_per_atom": 340, "band_gap_eV": 2.63, "magnetic_order": "none"}, "notes_on_the_results": {"notes": ["The conduction bands are as low at the zone-boundary point k = (0, 0, 0.5), to within 0.01 eV.", "Spin–orbit coupling doesn't change the gap in r²SCAN on this structure, and so is taken not to change HSE06's.", "The remaining notes are on the crystal's structure and ground state.", "Its volume ends 9% smaller than in the measured structure from which it began. The calculation leaves out thermal and zero-point expansion."]}, "run_times": {"this_property": ["HSE06 single point (34 atoms, 32 k-points): 22 s on 32 vCPUs (Intel Xeon).", "r²SCAN single point (34 atoms, 36 k-points): 30 s on 4 vCPUs (Intel Xeon Platinum 8259CL).", "r²SCAN single point (34 atoms, 96 k-points): 17 s on 16 vCPUs (Intel Xeon).", "r²SCAN single point with band energies (34 atoms, 36 k-points, bands at 113 k-points): 21 s on 16 vCPUs (AMD EPYC).", "r²SCAN single point with band energies (34 atoms, 36 k-points, bands at 53 k-points): 47 s on 4 vCPUs (Intel Xeon 6975P-C).", "r²SCAN+SOC single point with band energies (34 atoms, 36 k-points, with a search for the band edges over many further k-points): 26 s on 16 vCPUs (AMD EPYC).", "Together these used 34 vCPU-minutes.", "Of these, the runs added for a study of the band edges with spin–orbit coupling (methods run: r²SCAN, r²SCAN+SOC) used 22 vCPU-minutes.", "A calculation may also rest on runs that weren't added for it."]}}